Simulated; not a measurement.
{"formula": "Rb3CuPd2F9", "space_group": "C2/m", "property": "electric field gradients and quadrupole couplings", "method": {"name": "r²SCAN+U (U = 3 eV on Cu)", "program": "dft", "known_error": "In our tests on 74 crystals, none a known magnet or with a U, 83 quadrupole couplings lay typically 10% from the measured ones, but small ones can be far off, and in four salts with nearly degenerate d orbitals Fe's Mössbauer splittings were mostly 1.6 to 3 times too large."}, "notes": ["The gradients are for atoms at rest. Vzz is the tensor's principal value of largest size. A coupling is the size of eQVzz/h, for the isotope's tabulated quadrupole moment Q (Stone, IAEA, INDC(NDS)-0833, 2021). A site's number counts its element's sites in the structure's order.", "The gradients are those of the magnetic state, whose order, uneven filling of the orbitals or slight distortion can give a site a gradient or an asymmetry that the structure's symmetry forbids. Where it makes a site's atoms differ, the largest is given. An NQR line leaves out the hyperfine field of that order, which would split it.", "The remaining notes are on the crystal's structure and ground state.", "r²SCAN+U can choose the wrong magnetic order, or give one to a crystal that really has none.", "Where Cu is beyond divalent, the gap and the moments can be false: r²SCAN with a U gave both to LaCuO₃, whose films are paramagnetic metals (Wang et al., arXiv:2504.07369, 2025).", "With a U, an order of the d orbitals can distort a crystal far more than it really does."], "caution": "The crystal's structure or ground state is in some doubt; see the notes after the results.", "values": {"sites": {"Rb1": {"Vzz_1e21_V_per_m2": -0.86, "asymmetry": 0.09, "isotope": "87Rb", "quadrupole_coupling_size_MHz": 2.79, "highest_NQR_line_MHz": 1.4}, "Rb2": {"Vzz_1e21_V_per_m2": 0.98, "asymmetry": 0.53, "isotope": "87Rb", "quadrupole_coupling_size_MHz": 3.17, "highest_NQR_line_MHz": 1.66}, "Cu": {"Vzz_1e21_V_per_m2": -24.2, "asymmetry": 0.01, "Vzz_axis": "at 90° to its shortest bond (to F)", "isotope": "63Cu", "quadrupole_coupling_size_MHz": 129, "highest_NQR_line_MHz": 64.4}, "Pd": {"Vzz_1e21_V_per_m2": null}, "F1": {"Vzz_1e21_V_per_m2": 14.7, "asymmetry": 0.0}, "F2": {"Vzz_1e21_V_per_m2": 16.0, "asymmetry": 0.0}, "F3": {"Vzz_1e21_V_per_m2": 11.0, "asymmetry": 0.0}, "F4": {"Vzz_1e21_V_per_m2": 14.0, "asymmetry": 0.04}}}, "structure": {"cell": {"a": 10.528, "b": 5.899, "c": 7.343, "beta": 92.18}, "sites": [["Rb", "2a", 0, 0, 0], ["Rb", "4i", 0.3305, 0, 0.6653], ["Cu", "2c", 0, 0, 0.5], ["Pd", "4i", 0.338, 0, 0.1729], ["F", "2b", 0, 0.5, 0], ["F", "4e", 0.25, 0.25, 0], ["F", "4i", 0.1744, 0, 0.3351], ["F", "8j", 0.0737, 0.2333, 0.6571]], "relaxed_in": "r²SCAN+U (U = 3 eV on Cu)", "starting_structure": "a calculated one from the Alexandria database"}, "ground_state": {"method": "r²SCAN+U", "program": "dft", "energy_above_hull_meV_per_atom": 10, "magnetic_order": "antiferromagnetic"}, "notes_on_the_results": {"notes": ["In 10²¹ V/m², Vzz comes out as −2.95 (asymmetry 0.00) at Pd. That isn't given as a value, since it's what is left of large parts that cancel, on which our codes have disagreed.", "By Löwdin's projections, Cu's d orbitals hold 9.19 electrons, and dxy + dx²−y² − (dxz + dyz)/2 − dz² is −0.74, with z along the axis of Vzz. These counts move charge from anions to cations, so they compare only between sites with like neighbours, and to about 0.03 electron. A positive imbalance makes Vzz more positive, but uneven p orbitals, which aren't counted, often outweigh it.", "The remaining notes are on the crystal's structure and ground state.", "The crystal's relaxation began in space group P-3m1 with 15 atoms in the primitive cell, and didn't keep that symmetry.", "The electrons with a U may settle in several states, and this is the lowest that a search found in this cell.", "The crystal has moments on Pd, which has no U, and in our tests on such compounds the gap in r²SCAN+U was typically a third of HSE06's."]}, "run_times": {"this_property": ["r²SCAN+U single point with electric field gradients (30 atoms, 98 k-points, spin-polarised): 73 s on 16 vCPUs (Intel Xeon).", "r²SCAN+U single point (30 atoms, 98 k-points, spin-polarised): 68 s on 16 vCPUs (Intel Xeon).", "Together these used 38 vCPU-minutes."]}}